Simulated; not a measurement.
{"formula": "ZnFe2O4", "space_group": "R3m", "property": "magnetic ordering temperature, exchange couplings and magnons", "method": {"name": "r²SCAN linear response, with a classical Monte Carlo", "program": "The DFT code and UppASD 6.0.2"}, "notes": ["The spins are turned slightly, with all the electrons free to relax, and the energy is mapped on E = −Σ J e·e over pairs of unit vectors, so a positive J favours parallel spins.", "In a ferrimagnet the Curie–Weiss temperature describes only the susceptibility far above the transition, and says little about the transition itself.", "The response leaves out the U with which the crystal was relaxed.", "The Curie–Weiss temperature is much rougher than an ordering temperature, and can have the wrong sign where couplings compete.", "A coupling's neighbours are the number of such pairs that an atom of its first site has, on average.", "With the same couplings, quantum spins S would have mean-field and Curie–Weiss temperatures (S + 1)/S times as large as these classical ones.", "An element's sites are numbered as they come in the structure.", "The remaining notes are on the crystal's structure and ground state.", "In our tests on oxides, the gap in r²SCAN with a U missed measured ones by 0.5 eV on average, and was about as often too wide as too narrow.", "r²SCAN+U can choose the wrong magnetic order, or give one to a crystal that really has none."], "structure": {"cell": {"a": 5.965, "c": 14.586}, "sites": [["Zn", "3a", 0, 0, 0], ["Zn", "3a", 0, 0, 0.377], ["Fe", "3a", 0, 0, 0.6214], ["Fe", "9b", 0.1686, 0.8314, 0.8316], ["O", "3a", 0, 0, 0.2411], ["O", "3a", 0, 0, 0.7537], ["O", "9b", 0.1556, 0.8444, 0.0891], ["O", "9b", 0.1733, 0.8267, 0.5767]], "relaxed_in": "r²SCAN+U (U = 2.5 eV on Fe)", "starting_structure": "a calculated one from the Materials Project"}, "values": {"curie_temperature_K": 332, "mean_field_temperature_K": 623, "curie_weiss_temperature_K": -772, "model_keeps_the_order": true, "magnon_bandwidth_meV": 127, "spin_wave_stiffness_meV_Å2": 103, "exchange_stiffness_pJ_per_m": 2.8, "mean_spins_with_what_they_induce_μB": {"Fe1": 4.64, "Fe2": 4.88}, "chief_couplings": [{"pair": "Fe2–Fe2", "distance_Å": 2.95, "neighbours": 2, "spins": "parallel", "J_meV": -11.8}, {"pair": "Fe2–Fe2", "distance_Å": 3.02, "neighbours": 2, "spins": "parallel", "J_meV": -2.0}, {"pair": "Fe2–Fe2", "distance_Å": 5.96, "neighbours": 12, "spins": "parallel", "J_meV": {"from": -0.8, "to": -0.4}}, {"pair": "Fe1–Fe2", "distance_Å": 3.48, "neighbours": 6, "spins": "opposed", "J_meV": -39.6}, {"pair": "Fe1–Fe2", "distance_Å": 3.53, "neighbours": 3, "spins": "opposed", "J_meV": -32.8}, {"pair": "Fe1–Fe1", "distance_Å": 5.96, "neighbours": 12, "spins": "parallel", "J_meV": -2.0}]}, "measured": ["Measured on ZnFe2O4 (Fd-3m): Curie temperature 60 °C (rapidly quenched, otherwise nonmagnetic).", "Measured on ZnFe2O4 (spinel, Fd-3m): Curie temperature 60 °C, or 333 K (rapidly quenched; otherwise nonmagnetic).", "Measured on ZnFe2O4 (spinel, Fd-3m): Curie temperature 60 °C (rapidly quenched; otherwise nonmagnetic).", "Measured on ZnFe2O4 (spinel, Fd-3m): Curie-Weiss temperature 100 K (approximate value, magnetic susceptibility).", "Measured on ZnFe2O4 (Fd-3m): Curie-Weiss temperature -25 K (roughly, the lowest of crystals that differ in disorder, from the magnetic susceptibility)."], "ground_state": {"method": "r²SCAN+U", "program": "dft", "energy_above_hull_meV_per_atom": 18, "magnetic_order": "ferrimagnetic"}, "notes_on_the_results": {"notes": ["In this calculation it is an insulator. The moments on O1 (0.41 μB), O2 (0.14 μB) and O3 (0.30 μB) count as induced, and not as spins. Induced moments are by Hirshfeld's partitioning.", "All of one atom's couplings add up to: Fe1 +310, Fe2 +71.5 meV. In such a sum each counts as positive where it favours this order. The model fades them out between 7 and 14 Å, and each sum is of the faded ones, though the chief couplings are given whole. In the model, parallel spins lie 167 meV per spin above this order, with the structure held.", "In the model this order is stable against every small turn, so no spiral, canting or other order lies lower.", "The magnons are from linear spin-wave theory without anisotropy. Their stiffness is the geometric mean of three principal values that run from 68 to 240 meV Å².", "The response is on a k-mesh of 216 points, with a smearing of 0.05 eV.", "For Cr, Mn, Fe and Ni, r²SCAN's couplings are usually too strong (judging by Alaei et al., arXiv:2504.15764). Classical spins order too low, which partly hides that in the temperature.", "The remaining notes are on the crystal's structure and ground state.", "The crystal lies 18 meV per atom above another structure of this formula, one from the Materials Project in space group Fd-3m."]}, "run_times": {"this_property": ["r²SCAN single point (14 atoms, 5×5×5 k-mesh, spin-polarised, light settings): 20 s on 4 vCPUs (Intel Xeon).", "r²SCAN single point with exchange couplings (14 atoms, 6×6×6 k-mesh, spin-polarised): 2.2 min on 16 vCPUs (Intel Xeon).", "UppASD, classical Heisenberg Monte Carlo temperature scan with the model's ground state and spin waves (4 spins and 633 couplings per cell, supercells of some thousands of spins): 1.9 min on 2 vCPUs (AMD EPYC).", "Together these used 41 vCPU-minutes."]}}